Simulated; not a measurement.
{"formula": "BaYMn2S5", "space_group": "P4/mmm", "property": "optical response and colour of a metal", "method": {"name": "r²SCAN", "program": "dft", "known_error": "In our tests on 21 metals, its reflectance near 633 nm missed the measured one by 4 percentage points in the median, but by 19 to 28 in copper, TiN and AuAl₂, and in an earlier test by 38 in VN."}, "notes": ["The spectrum is that of independent particles, without local fields or spin–orbit coupling. The free electrons' damping isn't calculated, but taken as 0.1 eV. The transitions between bands are smeared by 0.1 eV, and their lifetimes, which would smooth peaks and dips, are left out.", "A reflectance is a flat surface's at normal incidence, and the colour is that of its mirror reflection in daylight. They and ε are means over polarisations. The film is free-standing and has that mean ε, and the sunlight is AM1.5G. The sphere is far smaller than the wavelength, and a value for a range is a mean over photon energy.", "These are the figures of the magnetic order that is given, and can change much with that order. The plasma energy and colour can be far off if the moments are false.", "The lowest plasmon is taken as the first energy at which ε₁ rises through zero with an ε₂ under 2, or under 5 if that zero is sharp. The strongest peak of energy loss can lie far higher.", "The remaining notes are on the crystal's structure and ground state.", "Without a U, r²SCAN can turn an insulating sulfide or selenide with moments into a metal, as r²SCAN did GaV₄S₈ in our tests, though most such metals had no gap in HSE06 either.", "r²SCAN can give a metal moments that are too large, or that the real one lacks, and can choose the wrong order."], "structure": {"cell": {"a": 4.685, "c": 9.084}, "sites": [["Ba", "1a", 0, 0, 0], ["Y", "1b", 0, 0, 0.5], ["Mn", "2h", 0.5, 0.5, 0.2587], ["S", "1c", 0.5, 0.5, 0], ["S", "4i", 0, 0.5, 0.314]], "relaxed_in": "r²SCAN", "starting_structure": "a calculated one from the Open Quantum Materials Database"}, "values": {"unscreened_plasma_energy_of_free_electrons_eV": 2.55, "least_unscreened_plasma_energy_over_polarisations_eV": 0.13, "polarisation_of_plasmon_and_onset": "across c", "lowest_plasmon_eV": 1.1, "interband_onset_eV": 1.77, "width_of_clear_window_above_plasmon_eV": 0.68, "reflectance_percent": {"450 nm": 30, "550 nm": 24, "633 nm": 22, "650 nm": 22}, "permittivity_at_633_nm": {"ε1": 7.5, "ε2": 1.4}, "interband_ε2": {"0.5 eV": 0.0, "0.75 eV": 0.05, "1 eV": 0.21, "1.25 eV": 0.39, "1.5 eV": 0.5, "2 eV": 1.4, "3 eV": 7.2, "5 eV": 5.3}, "colour_CIELAB": {"L*": 57, "a*": 0, "b*": -9, "C*": 9}, "sunlight_absorbed_by_an_opaque_piece_percent": 72, "daylight_through_a_10_nm_film_percent": 72, "width_of_hyperbolic_range_eV": 0.72, "absorption_of_a_small_sphere_in_water_um2_per_um3": {"400 to 700 nm": 5.6, "700 to 1350 nm": 6.3}, "mean_interband_ε2_from_800_to_2500_nm": 0.24}, "ground_state": {"method": "r²SCAN", "program": "dft", "energy_above_hull_meV_per_atom": 69, "magnetic_order": "antiferromagnetic"}, "notes_on_the_results": {"notes": ["The free electrons' plasma energy is 2.55 eV (3.1 across c and 0.1 along c). The plasmon is given for light polarised across c, where the crystal conducts best. With the transitions between bands, the lowest plasmon lies at 1.10 eV, where that polarisation's ε₁ rises through zero and ε₂, with the free electrons' part, is 1.0. By axis, the lowest plasmons are: 1.10 eV across c and none under 8 eV along c.", "Up to 8 eV, the mean ε₂ of the transitions between bands has local peaks of 8.4 at 3.4 eV, 6.8 at 4.6 eV and 6.8 at 6.3 eV. For light polarised across c, the ε₂ of the transitions between bands first reaches 1 at 1.77 eV. It stays under 1 from the plasmon up to 1.77 eV, which is a clear window of 0.68 eV.", "At 633 nm, depending on the polarisation, it reflects 21% across c and 25% along c, a contrast of 4 points.", "Between 0.5 and 5 eV, a small sphere of it in water absorbs with its most prominent peak at 0.92 eV, where its cross-section for each volume is 45 μm² per μm³ and ε is −3.5 + 1.5i for the polarisation that absorbs most. The sphere's plasmon needs ε₁ near −3.5 and a small ε₂.", "From 0.3 eV, the lowest energy that is looked at, to 1.02 eV the crystal is hyperbolic: ε₁ is negative for one polarisation and positive for another, and in both larger in size than ε₂. The loss matters least at 0.63 eV, where ε is −16 + 3.8i across c and 7.4 + 0.01i along c. Its upper end is set by the negative ε₁, and just beyond it ε is −1.1 + 1.2i across c."]}, "run_times": {"this_property": ["r²SCAN single point with independent-particle optics (9 atoms, 432 k-points, 118 bands, k·p interpolation between the k-points, spin-polarised): 3.9 min on 4 vCPUs (AMD EPYC)."]}}